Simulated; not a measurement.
{"formula": "MgSbF6", "space_group": "R-3", "property": "magnetic ground state among collinear orders", "method": {"name": "r²SCAN", "program": "dft", "known_error": "On insulators without a U in our tests, it told rightly whether a magnet has a net moment or is an antiferromagnet in 124 of 135, missed measured ordered moments by 0.4 μB on average, and gave an order to 9 of 22 that really have none. Its competing phases and elements may have used any of our builds. Put on one zero, their energies agreed within 0.13 meV per atom in nine of ten, but about one magnetic run in fifty ended in another state."}, "notes": ["The moments are spins alone, and a site's is that within a sphere whose radius is about 0.4 of its atom's shortest bond.", "The values with spin–orbit coupling rest on a further run, with no atom moved and the spins started along c. All the others leave it out."], "caution": "Some of these results are doubtful; see the notes after them.", "values": {"magnetic_order": "antiferromagnetic", "kind_of_order_is_decided_in_this_method": true, "net_moment_μB_per_formula_unit": 0.0, "site_moments_μB": {"Sb": [0.17, -0.17], "F": [0.09, -0.09]}, "with_spin_orbit": {"sizes_of_spin_moments_μB": {"Sb": 0.17}}, "without_it_on_the_same_k_points": {"sizes_of_spin_moments_μB": {"Sb": 0.17}}, "list_of_orders": [{"order": "the ground state's order (spins opposed in 2/3 of the Sb–Sb pairs at 5.23 Å and 2/3 at 5.57 Å)", "energy_meV_per_magnetic_atom": -4.9}, {"order": "spins opposed in none of the Sb–Sb pairs at 5.23 Å and all at 5.57 Å", "energy_meV_per_magnetic_atom": -4.4}, {"order": "spins opposed in 2/3 of the Sb–Sb pairs at 5.23 Å and 1/3 at 5.57 Å", "energy_meV_per_magnetic_atom": -3.7}, {"order": "parallel spins", "energy_meV_per_magnetic_atom": 0}]}, "structure": {"cell": {"a": 5.231, "c": 14.037}, "sites": [["Mg", "3a", 0, 0, 0], ["Sb", "3b", 0, 0, 0.5], ["F", "18f", 0.0051, 0.3812, 0.749]], "relaxed_in": "r²SCAN", "starting_structure": "a calculated one from the Materials Project"}, "ground_state": {"method": "r²SCAN", "program": "dft", "energy_above_hull_meV_per_atom": 132}, "notes_on_the_results": {"notes": ["By their coarse meshes of k-points, the list's energies can be several meV off.", "Spins are parallel out to 2.89 Å, and opposed in half of the F–F pairs at 3.09 Å and in all at 3.43 Å. The spins form alternating (012) layers, 3.8 Å apart.", "This is the lowest state found from five collinear starts. The list's distances and energies, per magnetic atom, are from rougher runs with fewer k-points, on the structure relaxed from parallel spins. With the full k-points, and relaxed only where that promised a gain, this state lies 4.9 meV per magnetic atom below parallel spins. Relaxing this order promised next to no gain, so its structure is the one to which the parallel start relaxed. The list leaves out the state without moments, which lies at +15.1. In the list, the state at 0 is a metal. The atoms that count as magnetic here are all of the Sb and 2/3 of the F.", "In r²SCAN, a gap as narrow as this crystal's is often half the real one, or less.", "By the formula's charges, its Sb has a partly filled s shell, so in the real crystal those ions may split into two valences, and have no moments. In our tests the lowest forms of BaBiO₃, SrBiO₃ and BiO₂ had two Bi sites and no moments."]}}